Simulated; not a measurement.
{"formula": "PtRuO4", "space_group": "I4_1md", "property": "band gap and magnetic moments under pressure", "method": {"name": "r²SCAN, from cells of slightly less and more volume with the shape and atoms relaxed, at 0 K", "program": "dft", "known_error": "In our tests of r²SCAN on nine mostly stiff crystals without moments, the gap's dE/d ln V was on average 1.0 eV from the measured one and its dE/dP 7 meV per GPa, though a soft crystal's error per GPa can be many times that, and those tests say nothing of a magnet's slopes."}, "notes": ["The slopes leave out spin–orbit coupling, which can change them.", "The remaining notes are on the crystal's structure and ground state.", "The magnetic orders were compared without spin–orbit coupling, which is strong on Ru, and can change which is lowest.", "r²SCAN can choose the wrong magnetic order, or give one to a crystal that really has none."], "caution": "The crystal's structure or ground state is in some doubt; see the notes after the results.", "values": {"gap_slope_with_pressure_meV_per_GPa": -8.4, "gap_slope_with_log_volume_eV": 2.18, "least_direct_gap_slope_with_log_volume_eV": 1.8, "log_moment_slope_with_log_volume": 0.94, "hydrostatic_bulk_modulus_GPa": 260}, "structure": {"cell": {"a": 6.399, "c": 6.276}, "sites": [["Pt", "4a", 0, 0, 0], ["Ru", "4a", 0, 0, 0.4962], ["O", "8b", 0, 0.3058, 0.5008], ["O", "8b", 0, 0.3104, 0.9954]], "relaxed_in": "r²SCAN", "starting_structure": "a calculated one from the Alexandria database"}, "ground_state": {"method": "r²SCAN", "program": "dft", "energy_above_hull_meV_per_atom": 0, "band_gap_eV": 0.14, "band_gap_with_spin_orbit_eV": 0.14, "magnetic_order": "antiferromagnetic"}, "notes_on_the_results": {"notes": ["With 1% less and more volume (steps of 0.01 in ln V), and the shape and atoms relaxed, in the same magnetic order, the pressure changes by +2.66 and −2.54 GPa, which is a bulk modulus of 260 GPa. Each 1% of volume changes a by 0.41% and c by 0.17%.", "The r²SCAN gap changes by −22 meV when squeezed and by +22 meV when stretched, so dE/d ln V is 2.18 eV and dE/dP is −8.4 meV per GPa.", "The least direct gap changes by −18 meV when squeezed and by +18 meV when stretched, so its dE/d ln V is 1.80 eV and its dE/dP is −6.9 meV per GPa.", "The integral of the spin density's size, which is 0.26 μB per atom, changes by −0.94% when squeezed and by +0.94% when stretched, so d ln m/d ln V is 0.94.", "The remaining notes are on the crystal's structure and ground state.", "Without a U, the gap in r²SCAN of a compound with moments on an open d shell can be several times too narrow."]}, "run_times": {"this_property": ["r²SCAN relaxation in a fixed cell, 5 runs (12 atoms, 7×7×7 k-mesh, spin-polarised): from 23 s (1 step) to 40 s (4 steps) on 16 vCPUs (Intel Xeon), summing to 2.4 min.", "r²SCAN single point with band energies, 3 runs (12 atoms, 7×7×7 k-mesh, bands at 152 k-points, spin-polarised): 36 to 52 s each on 16 vCPUs (Intel Xeon), summing to 2.1 min.", "Together these used 72 vCPU-minutes."]}}